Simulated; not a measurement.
{"formula": "NbOIBr2", "space_group": "C2", "property": "relaxed structure and formation energy", "method": {"name": "r²SCAN+rVV10", "program": "dft", "known_error": "On crystals of molecules or chains in our tests, it missed measured formation enthalpies by 0.07 eV per atom and volumes by 3% on average. Its competing phases and elements may have used any of our builds. Put on one zero, their energies agreed within 0.13 meV per atom in nine of ten, but about one magnetic run in fifty ended in another state."}, "notes": ["The values with spin–orbit coupling rest on a further run, with no atom moved. All the others leave it out.", "The hull is built from a list of measured and predicted phases of these elements, in the same method. Most of those were relaxed by a learned potential and then loosely by DFT, which in a few left the potential's cell as it was.", "In our tests the cohesive energies of 22 transition metals missed by 0.4 eV per atom on average, and a compound carries its elements' errors in proportion.", "A label such as Br1 counts that element's sites, in the structure's order.", "The formation energy is relative to bcc Nb, O₂ molecules, solid I₂ and solid Br₂.", "Our list of phases has no other structure of this formula, so none was compared.", "The gap of a halide in r²SCAN+rVV10 is typically 25 to 35% too narrow, by our tests."], "structure": {"cell": {"a": 13.586, "b": 3.889, "c": 11.761, "beta": 117.07}, "sites": [["Nb", "4c", 0.1156, 0, 0.1886], ["O", "4c", 0.1063, 0.5385, 0.1769], ["I", "4c", 0.0987, 0.044, 0.4045], ["Br", "4c", 0.1045, 0.0531, 0.9526], ["Br", "4c", 0.1837, 0.5468, 0.7273]], "relaxed_in": "r²SCAN+rVV10", "before_relaxation": {"source": "a calculated one from the Open Quantum Materials Database", "space_group": "C2", "cell": {"a": 14.414, "b": 3.966, "c": 12.434, "beta": 120.98}, "sites": [["Nb", "4c", 0.1219, 0, 0.1889], ["O", "4c", 0.1148, 0.5417, 0.179], ["I", "4c", 0.104, 0.0517, 0.3916], ["Br", "4c", 0.0968, 0.0592, 0.9574], ["Br", "4c", 0.1807, 0.5531, 0.7187]]}}, "values": {"formation_energy_eV_per_atom": -1.45, "energy_above_hull_meV_per_atom": 0, "cohesive_energy_eV_per_atom": 4.26, "band_gap_eV": 1.42, "gap_is_direct": false, "least_direct_gap_eV": 1.43, "density_g_per_cm3": 4.75, "volume_Å3_per_atom": 27.66, "magnetic_order": "none", "formation_energy_with_spin_orbit_eV_per_atom": -1.447, "band_gap_with_spin_orbit_eV": 1.32, "least_direct_gap_with_spin_orbit_eV": 1.34, "dimensions_of_bonding": 1, "is_polar": true, "nearest_neighbours_Å": {"Nb–O": 1.8, "Nb–Br": 2.45, "Nb–I": 2.66}, "neighbours": {"Nb": "2 O at 1.80 and 2.10 Å (172° apart), 3 Br (1 at 2.45, 1 at 2.69 and 1 at 2.72 Å) and 1 I at 2.66 Å [NbO₂Br₃I octahedron, uneven bonds, angles 80 to 100°]", "O": "2 Nb at 1.80 and 2.10 Å (172° apart)", "I": "1 Nb at 2.66 Å", "Br1": "2 Nb at 2.69 and 2.72 Å (99° apart)", "Br2": "1 Nb at 2.45 Å"}, "shortest_distances_of_other_pairs_Å": {"Nb–Nb": 3.89}, "lowest_mixture_of_other_formulas": [{"formula": "NbOBr3", "space_group": "P-42_1m", "share_of_atoms": 0.667, "formation_energy_eV_per_atom": -1.568, "structure_is_from": "the Materials Project"}, {"formula": "NbI5", "space_group": "P-1", "share_of_atoms": 0.2, "formation_energy_eV_per_atom": -0.526, "structure_is_from": "the Materials Project"}, {"formula": "NbO2I", "space_group": "Pnma", "share_of_atoms": 0.133, "formation_energy_eV_per_atom": -2.233, "structure_is_from": "the Materials Project"}], "energy_above_that_mixture_meV_per_atom": -2}, "notes_on_the_results": {"notes": ["DFT reaches this structure both by itself and after a learned potential has taken the relaxation's first steps. No distortion of lower symmetry was looked for, except any that an order of spins or orbitals brings, so the crystal may be unstable against one.", "Through its 2 O, 1 I and 3 Br, Nb shares an edge with 1 Nb, and corners with 2 Nb (Nb–O–Nb 172°).", "The strongest bonds, judged by their lengths, form chains, and the shortest contact between those is Br–Br at 3.80 Å.", "No moments survive from a start with parallel spins.", "The band gap is indirect, from the zone-boundary point k = (1, 0, 0) to a point near k = (1, 0.11, 0). At their nearest, the two edges' k-points lie 0.18 Å⁻¹ apart. The least direct gap lies at the zone-boundary point k = (1, 0, 0). Here k is in the reciprocal axes of the conventional cell."]}, "run_times": {"relaxation_and_ground_state": ["The learned potential PET-MAD, first guess at the structure, which DFT may not use (10 atoms): 17 s on 4 vCPUs (AMD EPYC).", "r²SCAN+rVV10 single point, 3 runs (10 atoms): from 12 s (30 k-points) to 28 s (36 k-points, spin-polarised) on 4 vCPUs (Intel Xeon), summing to 67 s.", "r²SCAN+rVV10 relaxation, 2 runs (10 atoms): 7 s (160 k-points, 2 steps) and 16 s (36 k-points, 9 steps) on 16 vCPUs.", "r²SCAN+rVV10 relaxation, 2 runs (10 atoms): 26 s (30 k-points, 6 steps) and 30 s (20 k-points, 8 steps) on 4 vCPUs (Intel Xeon).", "r²SCAN+rVV10 single point with band energies (10 atoms, 36 k-points, bands at 99 k-points): 16 s on 16 vCPUs (Intel Xeon).", "r²SCAN+rVV10 single point with band energies, 2 runs (10 atoms, 36 k-points): 26 s (bands at 15 k-points) and 33 s (bands at 31 k-points) on 4 vCPUs (Intel Xeon).", "r²SCAN+rVV10+SOC single point with band energies (10 atoms, 30 k-points, bands at 12 k-points): 20 s on 16 vCPUs (Intel Xeon).", "Together these used 29 vCPU-minutes."]}}